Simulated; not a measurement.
{"formula": "K2Hg(SeO3)2", "space_group": "R-3m", "property": "electric field gradients and quadrupole couplings", "method": {"name": "r²SCAN", "program": "dft", "known_error": "These runs use's own PAW data, which differ from the ground state's."}, "notes": ["The gradients are for atoms at rest. Vzz is the tensor's principal value of largest size. A coupling is the size of eQVzz/h, for the isotope's tabulated quadrupole moment Q (Stone, IAEA, INDC(NDS)-0833, 2021).", "Spin–orbit coupling is left out, which can move the gradients at and beside Hg. In our tests it moved some heavy elements' by next to nothing, and Bi's in Bi₂Se₃ by over half.", "We haven't compared a gradient at Hg with measurement, so the known error doesn't cover it.", "The remaining notes are on the crystal's structure and ground state.", "The gap in r²SCAN is typically 20 to 30% too narrow, by our tests."], "structure": {"cell": {"a": 5.727, "c": 19.205}, "sites": [["K", "6c", 0, 0, 0.1968], ["Hg", "3a", 0, 0, 0], ["Se", "6c", 0, 0, 0.3797], ["O", "18h", 0.155, 0.845, 0.5826]], "relaxed_in": "r²SCAN", "starting_structure": "a calculated one, made by putting other elements into a structure from the Materials Project or the Crystallography Open Database and relaxing it with the learned potential PET-OMat"}, "values": {"sites": {"K": {"Vzz_1e21_V_per_m2": 0.091, "asymmetry": 0.0, "isotope": "39K", "quadrupole_coupling_size_MHz": 0.133, "highest_NQR_line_MHz": 0.066}, "Hg": {"Vzz_1e21_V_per_m2": -8.64, "asymmetry": 0.0, "Vzz_axis": "along c", "isotope": "201Hg", "quadrupole_coupling_size_MHz": 80.9, "highest_NQR_line_MHz": 40.4}, "Se": {"Vzz_1e21_V_per_m2": -33.7, "asymmetry": 0.0}, "O": {"Vzz_1e21_V_per_m2": 12.7, "asymmetry": 0.28, "isotope": "17O", "quadrupole_coupling_size_MHz": 7.87, "highest_NQR_line_MHz": 2.33}}}, "ground_state": {"method": "r²SCAN", "program": "dft", "energy_above_hull_meV_per_atom": 19, "magnetic_order": "none"}, "run_times": {"this_property": ["r²SCAN single point with electric field gradients (11 atoms, 245 k-points): 17 s on 4 vCPUs (Intel Xeon)."]}}